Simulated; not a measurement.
{"formula": "Ba3Bi2MgO9", "space_group": "P-3m1", "property": "relaxed structure and formation energy", "method": {"name": "r²SCAN", "program": "dft", "known_error": "On oxides and halides in our tests, it missed measured formation enthalpies by 0.07 eV per atom and volumes by 1% on average. Its competing phases and elements may have used one too. Put on one zero, their energies agreed within 0.13 meV per atom in nine of ten, but about one magnetic run in fifty ended in another state."}, "notes": ["The values with spin–orbit coupling rest on a further run, with no atom moved. All the others leave it out. In our tests on four compounds of Pb, formation energies lay 0.12 eV per atom below measured enthalpies on average without the coupling, and 0.03 below with it.", "The hull is built from a list of measured and predicted phases of these elements, in the same method. Most of those were relaxed by a learned potential and then loosely by DFT, which in a few left the potential's cell as it was.", "Without spin–orbit coupling, which lowers free atoms of Tl, Pb, Bi and Po, the cohesive energy is too high.", "A label such as Ba1 counts that element's sites, in the structure's order.", "The formation energy is relative to bcc Ba, rhombohedral Bi, hcp Mg and O₂ molecules.", "Our list of phases has no other structure of this formula, so none was compared."], "caution": "Some of these results are doubtful; see the notes after them.", "structure": {"cell": {"a": 5.932, "c": 7.28}, "sites": [["Ba", "1a", 0, 0, 0], ["Ba", "2d", "1/3", "2/3", 0.3409], ["Bi", "2d", "1/3", "2/3", 0.8212], ["Mg", "1b", 0, 0, 0.5], ["O", "3e", 0.5, 0, 0], ["O", "6i", 0.1659, 0.8341, 0.6682]], "relaxed_in": "r²SCAN", "before_relaxation": {"source": "a calculated one from the Alexandria database", "space_group": "P-3m1", "cell": {"a": 6.028, "c": 7.394}, "sites": [["Ba", "1a", 0, 0, 0], ["Ba", "2d", "1/3", "2/3", 0.3404], ["Bi", "2d", "1/3", "2/3", 0.8203], ["Mg", "1b", 0, 0, 0.5], ["O", "3e", 0.5, 0, 0], ["O", "6i", 0.1652, 0.8348, 0.6665]]}}, "values": {"formation_energy_eV_per_atom": -2.181, "energy_above_hull_meV_per_atom": 0, "cohesive_energy_eV_per_atom": 4.71, "band_gap_eV": 0.0, "states_at_fermi_level_per_eV_per_atom": 0.019, "unenhanced_sommerfeld_coefficient_mJ_per_K2_per_mol_of_atoms": 0.04, "density_g_per_cm3": 7.47, "volume_Å3_per_atom": 14.79, "magnetic_order": "none", "formation_energy_with_spin_orbit_eV_per_atom": -2.12, "band_gap_with_spin_orbit_eV": 0.0, "states_at_fermi_level_with_spin_orbit_per_eV_per_atom": 0.012, "dimensions_of_bonding": 3, "is_polar": false, "nearest_neighbours_Å": {"Bi–O": 2.05, "Mg–O": 2.1, "Ba–O": 2.94}, "neighbours": {"Ba1": "12 O (6 at 2.96 and 6 at 2.97 Å) [BaO₁₂ cuboctahedron]", "Ba2": "12 O (3 at 2.94, 6 at 2.97 and 3 at 3.02 Å) [BaO₁₂ cuboctahedron]", "Bi": "6 O (3 at 2.05 and 3 at 2.15 Å) [BiO₆ octahedron, angles 87 to 93°]", "Mg": "6 O at 2.10 Å [MgO₆ octahedron]", "O1": "2 Bi at 2.15 Å (180° apart) and 4 Ba (2 at 2.97 and 2 at 3.02 Å)", "O2": "1 Bi at 2.05 Å, 1 Mg at 2.10 Å and 4 Ba (1 at 2.94, 1 at 2.96 and 2 at 2.97 Å)"}, "shortest_distances_of_other_pairs_Å": {"Ba–Bi": 3.5, "Ba–Mg": 3.62}, "lowest_mixture_of_other_formulas": [{"formula": "Ba4Bi3MgO12", "space_group": "Im-3m", "share_of_atoms": 0.889, "formation_energy_eV_per_atom": -2.12, "structure_is_from": "the Materials Project"}, {"formula": "BaO2", "space_group": "I4/mmm", "share_of_atoms": 0.067, "formation_energy_eV_per_atom": -2.087, "structure_is_from": "the Materials Project"}, {"formula": "MgO", "space_group": "Fm-3m", "share_of_atoms": 0.044, "formation_energy_eV_per_atom": -2.973, "structure_is_from": "the Materials Project"}], "energy_above_that_mixture_meV_per_atom": -25}, "notes_on_the_results": {"notes": ["A learned potential took the relaxation's first steps, and DFT finished it. Its relaxation looked for no distortion of lower symmetry, except any that an order of spins or orbitals brings. A separate calculation of its harmonic phonons, in the same method, gave an imaginary mode. That may mean that the crystal would distort at 0 K, but in a metal or a magnet it can also be only an error of that calculation. These values are for the structure as given.", "The states at the Fermi level are averaged over about 0.1 eV. The mesh of k-points doesn't resolve so few, so they and the Sommerfeld coefficient are only rough.", "Through its 12 O, Ba1 shares faces with 6 Ba, 6 Bi and 2 Mg, and corners with 12 Ba. Through its 12 O, Ba2 shares faces with 6 Ba, 5 Bi and 3 Mg, and corners with 12 Ba. Through its 6 O, Bi shares faces with 8 Ba, and corners with 3 Bi (Bi–O–Bi 180°) and 3 Mg. Through its 6 O, Mg shares faces with 8 Ba, and corners with 6 Bi.", "The relaxed crystal is itself among the listed phases, one from Alexandria.", "No moments survive from a start with parallel spins.", "It has no gap, as the valence and conduction bands overlap, by at least 0.12 eV.", "With spin–orbit coupling it has no gap, as the valence and conduction bands overlap by at least 0.09 eV. Without it there is none, as they overlap by at least 0.12 eV. The two overlaps come from different k-points, so a change in them needn't all be the coupling's.", "Its bands, in r²SCAN, touch or overlap only slightly, and that functional can close a real gap."]}, "run_times": {"relaxation_and_ground_state": ["The learned potential PET-MAD, first guess at the structure, which DFT may not use (15 atoms): 11 s on 4 vCPUs (AMD EPYC).", "r²SCAN single point, 3 runs (15 atoms): from 11 s (100 k-points, light settings) to 18 s (100 k-points, spin-polarised, light settings) on 4 vCPUs (AMD EPYC), summing to 44 s.", "r²SCAN single point (15 atoms, 525 k-points): 12 s on 16 vCPUs (AMD EPYC).", "r²SCAN relaxation (15 atoms, 240 k-points, 5 steps): 12 s on 16 vCPUs (AMD EPYC).", "r²SCAN single point with band energies, 2 runs (15 atoms, 288 k-points): 14 s (bands at 117 k-points) and 26 s (bands at 394 k-points) on 16 vCPUs (AMD EPYC).", "r²SCAN single point with band energies (15 atoms, 288 k-points, bands at 6 k-points): 16 s on 4 vCPUs (AMD EPYC).", "r²SCAN single point with density of states (15 atoms, 100 k-points, 800-point k-mesh for the density of states): 12 s on 16 vCPUs (AMD EPYC).", "r²SCAN+SOC single point with density of states (15 atoms, 100 k-points, 800-point k-mesh for the density of states): 28 s on 16 vCPUs (AMD EPYC).", "r²SCAN+SOC single point with band energies (15 atoms, 100 k-points, bands at 9 k-points): 13 s on 16 vCPUs (AMD EPYC).", "Together these used 36 vCPU-minutes."]}}